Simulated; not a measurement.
{"formula": "LiSr3Cd", "space_group": "Cmcm", "property": "relaxed structure and formation energy", "method": {"name": "r²SCAN", "program": "dft", "known_error": "On alloys and other crystals with few anions or none in our tests, it missed measured formation enthalpies by 0.05 eV per atom and volumes by 1.5% on average. Its competing phases and elements may have used any of our builds. Put on one zero, their energies agreed within 0.13 meV per atom in nine of ten, but about one magnetic run in fifty ended in another state."}, "notes": ["A learned potential took the relaxation's first steps, and DFT finished it. No distortion of lower symmetry was looked for, except any that an order of spins or orbitals brings, so the crystal may be unstable against one.", "The hull is built from a list of measured and predicted phases of these elements, in the same method. Most of those were relaxed by a learned potential and then loosely by DFT, which in a few left the potential's cell as it was.", "The states at the Fermi level are averaged over about 0.1 eV.", "A label such as Sr1 counts that element's sites, in the structure's order.", "The formation energy is relative to bcc Li, fcc Sr (ferromagnetic in r²SCAN, unlike the real metal; the moments lower that metal by about 8 meV per Sr atom) and hcp Cd.", "Our list of phases has no other structure of this formula, so none was compared."], "values": {"formation_energy_eV_per_atom": -0.133, "energy_above_hull_meV_per_atom": 15, "cohesive_energy_eV_per_atom": 1.74, "band_gap_eV": 0.0, "states_at_fermi_level_per_eV_per_atom": 1.03, "unenhanced_sommerfeld_coefficient_mJ_per_K2_per_mol_of_atoms": 2.43, "density_g_per_cm3": 3.25, "volume_Å3_per_atom": 39.01, "magnetic_order": "none", "dimensions_of_bonding": 3, "is_polar": false, "nearest_neighbours_Å": {"Li–Sr": 3.55, "Sr–Cd": 3.55}, "neighbours": {"Li": "8 Sr (2 at 3.55, 4 at 3.56 and 2 at 3.57 Å)", "Sr1": "2 Cd at 3.55 Å, 2 Li at 3.55 Å and 9 Sr (1 at 4.06, 4 at 4.14 and 4 at 4.39 Å)", "Sr2": "4 Li (2 at 3.56 and 2 at 3.57 Å), 4 Cd at 3.57 Å and 6 Sr (1 at 4.06, 1 at 4.07 and 4 at 4.14 Å)", "Sr3": "2 Cd at 3.55 Å, 2 Li at 3.56 Å and 9 Sr (1 at 4.07, 4 at 4.14 and 4 at 4.39 Å)", "Cd": "8 Sr (4 at 3.55 and 4 at 3.57 Å)"}, "lowest_mixture_of_other_formulas": [{"formula": "Sr2Cd", "space_group": "I4/mmm", "share_of_atoms": 0.6, "formation_energy_eV_per_atom": -0.241, "structure_is_by_analogy": true}, {"formula": "Li2Sr3", "space_group": "P4_2/mnm", "share_of_atoms": 0.25, "formation_energy_eV_per_atom": -0.005, "structure_is_from": "the Materials Project"}, {"formula": "Li2Sr", "space_group": "P6_3/mmc", "share_of_atoms": 0.15, "formation_energy_eV_per_atom": -0.008, "structure_is_by_analogy": true}], "energy_above_that_mixture_meV_per_atom": 15}, "structure": {"cell": {"a": 5.848, "b": 22.8, "c": 5.852}, "sites": [["Li", "4c", 0, 0.1606, 0.25], ["Sr", "4c", 0, 0.5719, 0.25], ["Sr", "4c", 0, 0.7498, 0.25], ["Sr", "4c", 0, 0.9282, 0.25], ["Cd", "4c", 0, 0.34, 0.25]], "relaxed_in": "r²SCAN", "before_relaxation": {"source": "a calculated one from the Alexandria database", "space_group": "Cmcm", "cell": {"a": 5.838, "b": 22.687, "c": 5.845}, "sites": [["Li", "4c", 0, 0.159, 0.25], ["Sr", "4c", 0, 0.5704, 0.25], ["Sr", "4c", 0, 0.7498, 0.25], ["Sr", "4c", 0, 0.9299, 0.25], ["Cd", "4c", 0, 0.3409, 0.25]]}}, "notes_on_the_results": {"notes": ["The relaxed crystal is itself among the listed phases, one from Alexandria.", "No moments survive from a start with parallel spins."]}, "run_times": {"relaxation_and_ground_state": ["The learned potential PET-MAD, first guess at the structure, which DFT may not use (10 atoms): 10 s on 4 vCPUs (AMD EPYC).", "r²SCAN single point, 3 runs (10 atoms): from 16 s (120 k-points, light settings) to 60 s (36 k-points, spin-polarised) on 4 vCPUs (Intel Xeon), summing to 1.9 min.", "r²SCAN relaxation, 2 runs (10 atoms): 15 s (100 k-points, 5 steps) and 16 s (280 k-points, 4 steps) on 16 vCPUs (Intel Xeon).", "r²SCAN single point with band energies (10 atoms, 189 k-points, bands at 134 k-points): 18 s on 16 vCPUs (Intel Xeon).", "Together these used 21 vCPU-minutes."]}}